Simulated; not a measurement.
{"step": "CH2CH2OH* + O* → CHCH2OH* + OH*", "face": "Ru(0001)", "about": "Part of a network of reactions for the thermal atomic layer deposition of Ru on itself. The slab was cut from the crystal at rev-vdW-DF2's lattice (a = 2.711, c = 4.276 Å), and is 6.4 Å thick, with its lowest 50% of atoms held. In rev-vdW-DF2's tests of this slab with Cl, CO and an adatom, a finer k-mesh than the energies' moved an energy of adsorption by up to 0.01 eV (0.5%), a wider cell (where the site was the same) by 0.01 eV (0.6%), and more held layers by 0.07 eV (3.3%), where the percentages are of those energies' mean size.", "method": "Plane-wave PAW DFT in our DFT code. rev-vdW-DF2 made the structures and vibrations, from starts that learned potentials proposed, and r²SCAN+rVV10, optB88-vdW and RPBE are single points on those structures. optB88-vdW is close kin to rev-vdW-DF2, so their agreement shows little, and RPBE has no dispersion, so it binds large fragments too weakly. A star marks what is adsorbed. Each fragment is alone in its cell on a clean face, where a film that grows is crowded and rough. Energies are electronic, with no zero-point energy unless they say so. The slab is Ru64, with its lowest 32 atoms held, in a cell of 1.02 nm² by 22.5 Å, with a dipole correction. Its k-mesh is 2×2 shifted for structures and 3×3 shifted for energies, which are extrapolated from a Gaussian smearing of 0.2 eV. Each energy had a search for lower electronic states. rev-vdW-DF2's also tested for a magnet, and the other methods have spin only where it found one. Wavenumbers are with the slab held still, so by the reduced mass the stretch of a bond to one of its atoms is too low, by up to about half where that atom is much the lighter. Reactants and products are each at their lowest found, and apart, from runs that aren't among those timed here. Atoms count as bonded within 1.22 times the sum of their covalent radii plus 0.1 Å, and hollows of different stacking aren't told apart.", "search": "The learned potential PET-MAD began 18 scans and 40 guesses with the bonds half made, and refined the lowest, which it also tried at 24 other places. Another learned potential climbed from 32 copies of the lowest tops. DFT tried 2 of the lowest paths, and a lower one may exist. Moves between sites and conformers are taken to be faster than the step. One calculator jumped between all these structures, which is the likely cause of any warning on its trajectory's energy.", "known_errors": ["Against 15 barriers of small molecules on Ru, Rh, Ir and NiAl, derived from measurements (three are those of functionals that match molecular beams, one of them RPBE), the mean absolute error was 0.41 eV (46% of the mean size) in rev-vdW-DF2, 0.50 (55%) in r²SCAN+rVV10, 0.35 (39%) in optB88-vdW and 0.16 (18%) in RPBE. On average rev-vdW-DF2 put the 7 from the gas 0.56 eV (77%) too low, the 5 splittings on the surface 0.29 eV (31%) too low and the 3 recombinations 0.28 eV (22%) too high. In rev-vdW-DF2, 29 differences between them of over 0.2 eV (0.87 on average) were 58% off, and 86% had the right sign. So rev-vdW-DF2 missed our pass mark (0.2 eV and 25%, with differences under 50% off and 85% right in sign). RPBE met it. Trends between faces are barely tested. No measured case had a halogen, a precursor or a large ligand, or was on Mo or a silicide.", "A random 162 steps were searched again on PET-MAD alone, about three times as hard and from another seed. In rev-vdW-DF2 its top was over 0.1 eV lower (about 14% of a typical barrier) in 24, and that much higher in 11. Only 10 of the lower ones were converged saddles that lead to the products, and those were at most 0.5 eV lower.", "As a test of the program alone, VASP made r²SCAN+rVV10 single points on the same structures for 1099 steps of smaller fragments without spin. Its barriers differed from our DFT code's by a mean 0.004 eV (0.6% of their mean size), and by at most 0.03."], "outcome": "The top is a saddle that was converged on DFT's forces, with a negative curvature along its mode. DFT relaxations from its two sides gave the structures before and after it. Those could stop at 0.05 eV/Å, so either may be a shelf and no true minimum.", "top_above_the_reactants_eV": {"rev-vdW-DF2": 1.4, "r²SCAN+rVV10": 1.5, "optB88-vdW": 1.47, "RPBE": 1.42, "range": "0.10 eV, 7% of their mean size (0.10 eV without RPBE)"}, "reaction_energy_eV": {"rev-vdW-DF2": 0.46, "r²SCAN+rVV10": 0.51, "optB88-vdW": 0.52, "RPBE": 0.48, "range": "0.06 eV, 12% of their mean size (0.06 eV without RPBE)", "signs": "agree"}, "rates": {"about": "By transition-state theory, at kT/h over the highest in free energy of the top and the two sides, with no tunnelling, diffusion or count of equivalent paths. Where two fragments meet, a constant is per site, and is to be multiplied by both coverages. The adsorbate's atoms vibrate harmonically on a rigid slab, with imaginary modes and those under 50 cm⁻¹ raised to that, which understates the entropy of what is loosely bound.", "°C": [200, 300, 400], "forward": {"rev-vdW-DF2_zero_point_change_to_the_top_eV": -0.15, "rev-vdW-DF2_prefactor_over_the_top_at_300_°C_per_s": "9.8e+12", "log10_rate_constant_per_s": {"rev-vdW-DF2": [-0.5, 2.0, 3.7], "r²SCAN+rVV10": [-1.6, 1.0, 2.9], "optB88-vdW": [-1.2, 1.4, 3.2], "RPBE": [-0.6, 1.8, 3.5], "range": [1.1, 1.0, 0.8], "range_without_RPBE": [1.1, 1.0, 0.8]}}, "backward": {"rev-vdW-DF2_zero_point_change_to_the_top_eV": -0.08, "rev-vdW-DF2_prefactor_over_the_top_at_300_°C_per_s": "3.6e+12", "log10_rate_constant_per_s": {"rev-vdW-DF2": [3.4, 5.0, 6.1], "r²SCAN+rVV10": [2.8, 4.5, 5.7], "optB88-vdW": [3.3, 4.9, 6.0], "RPBE": [3.4, 5.0, 6.1], "range": [0.6, 0.5, 0.4], "range_without_RPBE": [0.6, 0.5, 0.4]}}}, "in_rev-vdW-DF2": {"apart": {"CH2CH2OH*": "C to 2 Ru; H to 1 Ru; O to 1 Ru", "O*": "O to 3 Ru", "CHCH2OH*": "C to 3 Ru; H to 1 Ru; O to 1 Ru", "OH*": "O to 3 Ru"}, "along_the_path": {"before": {"eV_against_the_top_on_the_structures_mesh": -1.24, "parting_C1–H2_Å": 1.1, "forming_H2–O9_Å": 3.42, "bonded": "C to 1 Ru; O to 1 Ru; O to 3 Ru"}, "top": {"eV_against_the_top_on_the_structures_mesh": 0.0, "parting_C1–H2_Å": 1.56, "forming_H2–O9_Å": 1.27, "bonded": "C to 2 Ru; H to 1 Ru; O to 1 Ru; O to 3 Ru"}, "after": {"eV_against_the_top_on_the_structures_mesh": -0.77, "parting_C1–H2_Å": 3.1, "forming_H2–O9_Å": 0.97, "bonded": "C to 2 Ru; O to 1 Ru; O to 3 Ru"}}, "at_the_top": {"bonds_to_the_slab_Å": {"C1–Ru(s)": [2.15, 2.19], "H2–Ru(s)": [1.86], "O7–Ru(s)": [2.23], "O9–Ru(s)": [2.06, 2.12, 2.16]}, "own_bonds_Å": {"C1–H3": 1.11, "C1–C4": 1.51, "C4–H5": 1.1, "C4–H6": 1.1, "C4–O7": 1.46, "O7–H8": 0.98}, "bader_charge_e": -0.98, "bader_charges_e": {"C1": -0.44, "H2": 0.36, "H3": 0.02, "C4": 0.44, "H5": 0.02, "H6": 0.04, "O7": -1.04, "H8": 0.56, "O9": -0.94}, "work_function_eV": {"clean": 5.3, "with_it": 4.52}, "d_band_centre_of_the_bonded_atoms_when_clean_eV": -1.46, "largest_move_of_a_slab_atom_Å": 0.1, "wavenumbers_cm-1": "1523i 97 116 147 266 276 307 353 412 438 463 580 665 857 918 980 990 1128 1168 1279 1319 1425 1491 2839 2910 2970 3525", "structure_Å": "C1 0.00 0.00 1.78; H2 0.47 -1.49 1.81; H3 -0.93 -0.34 2.28; C4 0.87 0.69 2.81; H5 1.17 0.01 3.63; H6 0.35 1.55 3.25; O7 2.10 1.23 2.23; H8 2.84 0.61 2.39; O9 0.72 -2.67 1.40; Ru(s) 0.78 -1.00 0.04; Ru(s) -0.56 1.24 0.07; Ru(s) 2.15 1.31 0.00; Ru(s) -0.64 -3.44 0.06; Ru(s) 2.17 -3.43 0.07"}}, "run_times": ["a search for a fragment's poses with the learned potential PET-MAD (72 atoms): 469 s on 16 vCPUs (AMD EPYC).", "a search for a step's saddles with the learned potential PET-MAD (73 atoms): 957 s on 16 vCPUs (AMD EPYC).", "rev-vdW-DF2 search for a saddle and its ends in our DFT code, with the learned potential PET-MAD choosing the steps (73 atoms): 668 s on 16 vCPUs (AMD EPYC).", "rev-vdW-DF2 relaxation of a slab in our DFT code (64 atoms): 29 s on 16 vCPUs (AMD EPYC).", "rev-vdW-DF2 single point on a slab in our DFT code, with a search for lower electronic states, 3 runs (64 to 73 atoms): 16 to 351 s each on 16 vCPUs (AMD EPYC).", "r²SCAN+rVV10 single point on a slab in our DFT code, with a search for lower electronic states, 2 runs (64 to 73 atoms): 130 to 167 s each on 16 vCPUs (AMD EPYC).", "optB88-vdW single point on a slab in our DFT code, with a search for lower electronic states, 2 runs (64 to 73 atoms): 32 to 89 s each on 16 vCPUs (AMD EPYC).", "RPBE single point on a slab in our DFT code, with a search for lower electronic states, 2 runs (64 to 73 atoms): 24 to 59 s each on 16 vCPUs (AMD EPYC).", "searches for saddles and their ends with a learned potential, and not DFT (73 atoms): 20 s on one shared H100.", "rev-vdW-DF2 force constants of an adsorbate by finite differences in our DFT code, 2 runs (73 atoms): 483 to 485 s each on 16 vCPUs (AMD EPYC)."]}